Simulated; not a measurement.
{"formula": "Ni8Ge", "space_group": "I4/mmm", "property": "surface energy and work function", "of": {"face": "(1 1 0)", "terminations": ["3 Ni, with 3 Ni at 1.73 Å beneath it as cut", "Ni2Ge, with 3 Ni at 1.76 Å beneath it as cut"]}, "method": {"name": "r²SCAN on a slab", "program": "dft", "known_error": "In our r²SCAN tests on four faces of Fe and Ni, work functions were 0.25 to 1.0 eV too low, and Fe's mean surface energy matched measurement; other magnets' are untested."}, "notes": ["The slab was started in the crystal's magnetic order, and no other was tried at the face.", "The surface stress is rough: in our test on one face of a metal, it went from 0.8 to 1.9 N/m with the mesh and the thickness.", "The moments are sizes, for each element's outermost atoms, however deep those lie. Each is within a sphere whose radius is about 0.4 of its atom's shortest bond, so a change in that bond at the face changes the value by that alone.", "The cut breaks 43.3 Ni–Ni (2.47 to 2.49 Å) and 21.6 Ni–Ge (2.49 Å) bonds per nm², for the two new faces together.", "The slab's two sides differ, so its energy and stress are their means, and any pair of numbers is in the order of the terminations.", "The slab is bare and stoichiometric. A learned potential (PET-OMat) chose its cut and starting positions, from which r²SCAN relaxed it, with its middle held. A reconstruction may have been missed, and no other thickness was tried.", "The remaining notes are on the crystal's structure and ground state.", "r²SCAN can give a metal moments that are too large, or that the real one lacks, and can choose the wrong order."], "values": {"mean_surface_energy_J_per_m2": 2.18, "work_function_eV": [4.91, 4.77], "mean_tensile_surface_stress_averaged_over_directions_N_per_m": 2.7, "outer_atoms_move_out_from_slab_middle_A": [{"Ni": -0.04}, {"Ni": -0.05, "Ge": 0.02}], "moment_within_spheres_of_topmost_atoms_μB": [{"Ni": 0.92}, {"Ni": 0.36}], "their_moment_within_spheres_in_the_crystal_μB": [{"Ni": 0.59}, {"Ni": 0.52}]}, "structure": {"cell": {"a": 7.414, "c": 3.525}, "sites": [["Ni", "8h", 0.3329, 0.3329, 0], ["Ni", "8i", 0.3353, 0, 0], ["Ge", "2a", 0, 0, 0]], "relaxed_in": "r²SCAN", "starting_structure": "a calculated one from the Alexandria database", "slab": {"atoms": 18, "thickness_A": 10.5, "surface_cell": {"a": 3.52, "b": 5.53, "gamma": 71.4}}}, "ground_state": {"method": "r²SCAN", "program": "dft", "energy_above_hull_meV_per_atom": 35, "magnetic_order": "ferromagnetic"}, "run_times": {"this_property": ["The learned potential PET-OMat, first guess at the structure, which DFT may not use (9 atoms): 9 s on 4 vCPUs (Intel Xeon).", "The learned potential PET-OMat, screening and relaxations of candidate slabs, 3 runs (at most 96 atoms): from 43 s (1 face) to 2.4 min (13 faces) on 16 vCPUs, summing to 4.0 min.", "r²SCAN relaxation in a fixed cell, 4 runs (spin-polarised, cell with vacuum): from 62 s (27 atoms, 55 k-points, 5 steps) to 3.0 min (54 atoms, 30 k-points, 5 steps) on 16 vCPUs, summing to 8.9 min.", "r²SCAN single point, 8 runs (spin-polarised): from 39 s (9 atoms, 3,328 k-points) to 3.5 min (18 atoms, 1,152 k-points) on 16 vCPUs, summing to 14 min.", "Together these used 7.3 vCPU-hours.", "These runs were for 4 cuts of its faces together."]}}